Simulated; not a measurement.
{"formula": "CsNp2O7", "space_group": "Pm", "property": "electric field gradients and quadrupole couplings", "method": {"name": "r²SCAN+U (U = 1 eV on Np)", "program": "dft", "known_error": "In our tests on 74 crystals, none a known magnet or with a U, 83 quadrupole couplings lay typically 10% from the measured ones, but small ones can be far off, and in four salts with nearly degenerate d orbitals Fe's Mössbauer splittings were mostly 1.6 to 3 times too large."}, "notes": ["The gradients are for atoms at rest. Vzz is the tensor's principal value of largest size. A coupling is the size of eQVzz/h, for the isotope's tabulated quadrupole moment Q (Stone, IAEA, INDC(NDS)-0833, 2021). A site's number counts its element's sites in the structure's order.", "Spin–orbit coupling is left out, which can move the gradients at and beside Np. In our tests it moved some heavy elements' by next to nothing, and Bi's in Bi₂Se₃ by over half.", "The gradients are those of the magnetic state, whose order, uneven filling of the orbitals or slight distortion can give a site a gradient or an asymmetry that the structure's symmetry forbids. Where it makes a site's atoms differ, the largest is given. An NQR line leaves out the hyperfine field of that order, which would split it.", "The remaining notes are on the crystal's structure and ground state.", "The ground state's moments on neptunium are the spins alone, without the orbital moments that spin–orbit coupling brings. The real moments on neptunium, and their order, may be quite different, or they may vanish.", "With spin–orbit coupling a gap in r²SCAN+U is usually too narrow, so it needn't be nearer the real one than the gap without.", "r²SCAN+U can choose the wrong magnetic order, or give one to a crystal that really has none.", "With a U, an order of the f orbitals can distort a crystal far more than it really does."], "caution": "Some of these results are doubtful; see the notes after them.", "values": {"sites": {"Cs": {"Vzz_1e21_V_per_m2": 5.12, "asymmetry": 0.05, "isotope": "133Cs", "quadrupole_coupling_size_MHz": 0.425, "highest_NQR_line_MHz": 0.091}, "Np1": {"Vzz_1e21_V_per_m2": null}, "Np2": {"Vzz_1e21_V_per_m2": null}, "O1": {"Vzz_1e21_V_per_m2": 5.06, "asymmetry": 0.75, "Vzz_axis": "along b (towards a neighbouring Np)", "isotope": "17O", "quadrupole_coupling_size_MHz": 3.13, "highest_NQR_line_MHz": 0.863}, "O2": {"Vzz_1e21_V_per_m2": -5.31, "asymmetry": 0.81, "Vzz_axis": "at 89° to its shortest bond (to Np)", "isotope": "17O", "quadrupole_coupling_size_MHz": 3.29, "highest_NQR_line_MHz": 0.898}, "O3": {"Vzz_1e21_V_per_m2": 4.88, "asymmetry": 0.03, "Vzz_axis": "towards a neighbouring Np", "isotope": "17O", "quadrupole_coupling_size_MHz": 3.02, "highest_NQR_line_MHz": 0.906}, "O4": {"Vzz_1e21_V_per_m2": 4.51, "asymmetry": 0.33, "Vzz_axis": "at 17° to its shortest bond (to Np)", "isotope": "17O", "quadrupole_coupling_size_MHz": 2.79, "highest_NQR_line_MHz": 0.821}, "O5": {"Vzz_1e21_V_per_m2": -2.79, "asymmetry": 0.94, "Vzz_axis": "along a", "isotope": "17O", "quadrupole_coupling_size_MHz": 1.72, "highest_NQR_line_MHz": 0.46}, "O6": {"Vzz_1e21_V_per_m2": 3.83, "asymmetry": 0.22, "Vzz_axis": "towards a neighbouring Np", "isotope": "17O", "quadrupole_coupling_size_MHz": 2.37, "highest_NQR_line_MHz": 0.704}, "O7": {"Vzz_1e21_V_per_m2": 3.86, "asymmetry": 0.24, "Vzz_axis": "towards a neighbouring Np", "isotope": "17O", "quadrupole_coupling_size_MHz": 2.39, "highest_NQR_line_MHz": 0.709}}}, "structure": {"cell": {"a": 6.248, "b": 4.2, "c": 7.192, "beta": 112.39}, "sites": [["Cs", "1a", 0, 0, 0], ["Np", "1b", 0.3217, 0.5, 0.6867], ["Np", "1b", 0.6052, 0.5, 0.2996], ["O", "1a", 0.3193, 0, 0.6894], ["O", "1a", 0.6033, 0, 0.3036], ["O", "1b", 0.0074, 0.5, 0.6118], ["O", "1b", 0.3413, 0.5, 0.3747], ["O", "1b", 0.3628, 0.5, 0.9859], ["O", "1b", 0.6297, 0.5, 0.7551], ["O", "1b", 0.8336, 0.5, 0.2059]], "relaxed_in": "r²SCAN+U (U = 1 eV on Np)", "starting_structure": "a calculated one from the Alexandria database"}, "ground_state": {"method": "r²SCAN+U", "program": "dft", "energy_above_hull_meV_per_atom": 55, "magnetic_order": "antiferromagnetic"}, "notes_on_the_results": {"notes": ["In 10²¹ V/m², Vzz comes out as +107 (asymmetry 0.09) at Np1 and −61.4 (asymmetry 0.54) at Np2. That isn't given as a value, since the f shell may be partly filled, and this calculation can't be relied on for which of its orbitals are filled.", "By Löwdin's projections, O1's p orbital along the axis of Vzz holds 1.44 electrons, and the two across it 1.61 each on average; O2's p orbital along the axis of Vzz holds 1.67 electrons, and the two across it 1.52 each on average; O3's p orbital along the axis of Vzz holds 1.43 electrons, and the two across it 1.56 each on average. These counts move charge from anions to cations, so they compare only between sites with like neighbours, and to about 0.03 electron. In our tests an imbalance of under 0.2 electron followed the gradient poorly.", "Where the asymmetry is near 1, Vzz's sign and axis say little.", "The remaining notes are on the crystal's structure and ground state.", "The crystal's relaxation began in space group P2/m with 10 atoms in the primitive cell, and didn't keep that symmetry.", "The electrons with a U may settle in several states, and this is the lowest that a search found in this cell."]}, "run_times": {"this_property": ["r²SCAN+U single point with electric field gradients (20 atoms, 120 k-points, spin-polarised): 47 s on 16 vCPUs (AMD EPYC).", "r²SCAN+U single point (20 atoms, 120 k-points, spin-polarised): 56 s on 16 vCPUs (AMD EPYC).", "Together these used 27 vCPU-minutes."]}}